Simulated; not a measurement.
{"formula": "Zr5MoRu4", "space_group": "P4/mmm", "property": "plasma frequency and Fermi velocity", "method": {"name": "r²SCAN", "program": "The DFT code and BoltzTraP2 26.3.1", "known_error": "In our tests on 28 metals, its plasma frequencies missed the measured ones by 13% in the median and were mostly too high, most of all in the magnets Fe and FeSn, at 1.7 and 2.6 times the measured."}, "notes": ["BoltzTraP2 interpolated the bands from 795 irreducible k-points. The sums over the Fermi surface are at 300 K, without spin–orbit coupling. The plasma frequency is Drude's, unscreened. All electrons are taken to have one mean free path λ, which isn't calculated. Correlations that make electrons heavier are left out."], "values": {"plasma_frequency_eV": 4.57, "rms_fermi_velocity_1e5_m_per_s": 5.54, "resistivity_times_mean_free_path_1e-16_ohm_m2": 14.5, "lowest_plasma_frequency_eV": 3.53, "highest_plasma_frequency_eV": 5.02, "resistivity_times_mean_free_path_along_best_axis_1e-16_ohm_m2": 11.7, "resistivity_times_mean_free_path_along_worst_axis_1e-16_ohm_m2": 28.2}, "structure": {"cell": {"a": 3.268, "c": 16.456}, "sites": [["Zr", "1a", 0, 0, 0], ["Zr", "2g", 0, 0, 0.1991], ["Zr", "2g", 0, 0, 0.3978], ["Mo", "1d", 0.5, 0.5, 0.5], ["Ru", "2h", 0.5, 0.5, 0.0985], ["Ru", "2h", 0.5, 0.5, 0.295]], "relaxed_in": "r²SCAN", "starting_structure": "a calculated one from the Alexandria database"}, "ground_state": {"method": "r²SCAN", "program": "dft", "energy_above_hull_meV_per_atom": 33, "magnetic_order": "none"}, "notes_on_the_results": {"notes": ["The plasma frequency is 5.02 eV in the ab plane and 3.53 along c, with a root mean square of 4.57. On their own k-mesh, these sums have 0.46 states per eV and atom at the Fermi level.", "The resistivity times λ is 11.7 × 10⁻¹⁶ Ω m² in the ab plane and 28.2 along c, with a harmonic mean of 14.5."]}, "run_times": {"this_property": ["r²SCAN single point with band energies (10 atoms, 288 k-points, bands at 56 k-points): 33 s on 4 vCPUs (Intel Xeon).", "r²SCAN single point with band energies, 6 runs (10 atoms, 288 k-points): from 12 s (bands at 320 k-points) to 34 s (bands at 795 k-points) on 16 vCPUs, summing to 2.1 min.", "BoltzTraP2, band interpolation and Boltzmann transport, 4 runs (10 atoms): from 7 s (7 bands, 128 irreducible k-points) to 13 s (9 bands, 795 irreducible k-points) on 4 vCPUs (AMD EPYC), summing to 38 s.", "Together these used 38 vCPU-minutes."]}}